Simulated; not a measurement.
{"formula": "RbCuTe", "space_group": "P-6m2", "property": "orbital make-up of the electronic states", "method": {"name": "r²SCAN+rVV10, with Löwdin's projections of the states", "program": "our DFT code", "known_error": "In our tests on 61 crystals, our DFT code and VASP agreed within 0.05 eV on a centre and 1 point on a share nine times in ten, but another choice of orbitals often changes a share by 10 to 60% of itself, and typically moves a centre by 0.1 eV, or by 0.3 for an early metal's d and 0.7 for a metal's p."}, "notes": ["Our DFT code projects the states on free atoms' orbitals, made orthogonal by Löwdin's method, and our own script averages over energy, so counts and shares are approximate.", "A shell's centre is the mean energy of the middle 80% of its filled states, over all its element's atoms, and its marks are the means around their 10% and 90% points. Its count includes its share of the bonds, so a formally empty shell has one too.", "Energies are from the valence-band top, and states are counted down to −12 eV, or −17 for Rb 4p, Te 5s and Te 5p. A shell may have gaps between its marks, so its centre is a mean and needn't be a level. Weight in a distant band can pull a mark far out, and the centre too.", "The shares of the highest filled and the lowest empty state are means over any states that are degenerate with them. Those within 0.3 eV can differ, since a flatter band nearby can outweigh that state.", "These states are calculated without spin–orbit coupling, which would split Rb 4p and Te 5p.", "The remaining notes are on the crystal's structure and ground state.", "r²SCAN+rVV10 puts Cu's and Ag's filled d levels too high, so such a compound's gap is typically 0.6 to 1.1 eV too narrow, and can close.", "With spin–orbit coupling a gap in r²SCAN+rVV10 is usually too narrow, so it needn't be nearer the real one than the gap without."], "caution": "Some of these results are doubtful; see the notes after them.", "structure": {"cell": {"a": 4.437, "c": 5.321}, "sites": [["Rb", "1a", 0, 0, 0], ["Cu", "1d", "1/3", "2/3", 0.5], ["Te", "1f", "2/3", "1/3", 0.5]], "relaxed_in": "r²SCAN+rVV10", "starting_structure": "a calculated one from the Alexandria database"}, "values": {"filled_shells": {"Rb 4p": {"electrons_per_atom": 6.0, "centre_eV": -12.2, "lower_mark_eV": -12.5, "upper_mark_eV": -11.7}, "Cu 3d": {"electrons_per_atom": 9.9, "centre_eV": -2.49, "lower_mark_eV": -3.6, "upper_mark_eV": -1.6}, "Te 5s": {"electrons_per_atom": 1.8, "centre_eV": -11.48, "lower_mark_eV": -12.5, "upper_mark_eV": -9.6}, "Te 5p": {"electrons_per_atom": 5.0, "centre_eV": -3.06, "lower_mark_eV": -4.9, "upper_mark_eV": -1.2}}, "shares_within_0.3_eV_of_the_valence_band_top_percent": {"Te 5p": 57, "Cu 3d": 37, "the rest": 6}, "shares_within_0.3_eV_of_the_conduction_band_bottom_percent": {"Te 5s": 29, "Te 5p": 7, "Cu 3d": 6, "the rest": 59}, "shares_of_the_highest_filled_state_percent": {"Te 5p": 60, "Cu 3d": 36, "the rest": 4}, "shares_of_the_lowest_empty_state_percent": {"Te 5s": 34, "Cu 3d": 5, "the rest": 61}}, "ground_state": {"method": "r²SCAN+rVV10", "program": "our DFT code", "energy_above_hull_meV_per_atom": 14, "magnetic_order": "none"}, "notes_on_the_results": {"notes": ["The highest energy at which Rb 4p holds most of the states is −11.93 eV, with no empty range between that and the next filled states.", "The rest of the states lies in shells that aren't named, such as most elements' outer s, or in no orbital, as between the atoms. At the conduction-band bottom it is so large that the named shells are a poor description. Most metals' empty p shells aren't projected on, so their neighbours' counts and shares take in part of that weight.", "The remaining notes are on the crystal's structure and ground state.", "Another structure of this formula, one from OQMD in space group C2/m, lies 11 meV per atom below the crystal."]}, "run_times": {"this_property": ["Our DFT code, r²SCAN+rVV10 single point with density of states (3 atoms, 384 k-points, 2,475-point k-mesh for the density of states): 16 s on 4 vCPUs (AMD EPYC)."]}}